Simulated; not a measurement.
{"formula": "PdPS", "space_group": "Pbcn", "property": "point defect", "of": {"defect": "S vacancy"}, "method": {"name": "HSE06 supercell at one k-point, with the atoms held where r²SCAN+rVV10 left them after a search in PBEsol, and corrected for its size", "program": "VASP 6.6.1, with our DFT code for the band gap and the permittivities, and pydefect 0.10.1 for the correction", "known_error": "Seven anion vacancies' levels were 0.5 eV from measured ones on average."}, "notes": ["Charges from +2 to −2 were calculated, in a supercell of 96 atoms whose images lie 11.4 Å apart. There, at one mean-value k-point, away from Γ, VASP relaxed 13 defect structures with PBEsol, and then, with r²SCAN+rVV10, the best at each charge that the defect held. A relaxation stops, often at its first step in the second functional, once it is predicted to gain under 4 meV more in the first or 8 meV in the second, and that gain is counted. One that runs out of steps may have up to 50 meV left. The size correction (after Kumagai and Oba) uses a static permittivity taken as 8.4 to 15.9 by axis. In our DFT code's perturbation theory with r²SCAN a polar vibration is too near zero in frequency to fix the permittivity, and that vibration is taken as real and very soft."], "caution": "The crystal's structure or ground state is in some doubt; see the notes after the results.", "values": {"host_band_gap_eV": 1.81, "stable_charges": [0, -1], "transition_levels": [{"charges": "0/-1", "above_valence_band_eV": 1.47, "below_conduction_band_eV": 0.34}]}, "structure": {"cell": {"a": 13.397, "b": 5.686, "c": 5.705}, "sites": [["Pd", "8d", 0.1128, 0.2468, 0.1588], ["P", "8d", 0.0815, 0.1305, 0.7811], ["S", "8d", 0.1525, 0.364, 0.5455]], "relaxed_in": "r²SCAN+rVV10", "starting_structure": "a calculated one from the Materials Project"}, "ground_state": {"method": "r²SCAN+rVV10", "program": "our DFT code", "energy_above_hull_meV_per_atom": 0, "magnetic_order": "none"}, "notes_on_the_results": {"notes": ["VASP then ran HSE06 on three of the defect's structures and on the perfect cell, with the atoms held. Those are the states that were stable in r²SCAN or might become so, and the hybrid hasn't tested any other charge. The valence-band top is the perfect cell's highest level, moved by r²SCAN's step from its k-point to the true top, and the gap of 1.8 eV is HSE06's by our DFT code.", "As the Fermi level rises through the gap, the defect's charge goes from 0 to −1. (0/−1) lies 1.47 eV above the valence-band top and 0.34 eV below the conduction-band bottom. No positive state was found to be stable in the gap.", "Counting from the valence-band top, the study from r²SCAN+rVV10's energies, in the same gap, has no level in the gap.", "At a charge of 0, its nearest P (at first 2.12 Å away) moves about 0.35 Å inwards, and its 2 nearest Pd (at first 2.37 Å away) move by under 0.05 Å on average. At a charge of −1, with one unpaired electron and 41% of the atoms' spin on two Pd, its nearest P (at first 2.12 Å away) moves about 0.3 Å inwards, and its 2 nearest Pd (at first 2.37 Å away) move by under 0.05 Å on average.", "The remaining notes are on the crystal's structure and ground state.", "Learned potentials relaxed some other structures of this formula and put them higher, and DFT didn't calculate them, so one may still be lower.", "At its size, the gap in r²SCAN+rVV10 is typically 20 to 40% too narrow, by our tests, and can be under half the real one."]}, "run_times": {"this_property": ["Our DFT code, r²SCAN single point (24 atoms, 24 k-points): 19 s on 4 vCPUs (Intel Xeon 6975P-C).", "Our DFT code, r²SCAN single point (24 atoms, 100 k-points): 8 s on 16 vCPUs (AMD EPYC).", "Our DFT code, r²SCAN single point with band energies, 2 runs (24 atoms): 10 s (75 k-points, bands at 4 k-points) and 24 s (24 k-points, bands at 73 k-points) on 16 vCPUs.", "Our DFT code, r²SCAN single point with band energies, 3 runs (24 atoms, 24 k-points): from 17 s (bands at 31 k-points) to 67 s (bands at 41 k-points) on 4 vCPUs, summing to 1.9 min.", "Our DFT code, HSE06 single point with band energies (24 atoms, 36 k-points, bands at 4 k-points): 3.2 min on 32 vCPUs (AMD EPYC).", "Our DFT code, r²SCAN DFPT Γ-point phonons, permittivity and Born charges with their ground state (24 atoms, 60 k-points, further k-points of its own for the field's response): 2.9 min on 16 vCPUs (AMD EPYC).", "pydefect, finite-size charge corrections, 14 runs: 2 to 5 s each on 4 vCPUs, summing to 35 s.", "Its runs, timed or not, include those on the perfect crystal, and the semilocal search for the defect's structures."]}}